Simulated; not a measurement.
{"formula": "LaTaO4", "space_group": "P2_1/c", "property": "point defect", "of": {"defect": "Zr on La's site"}, "method": {"name": "r²SCAN supercell at one k-point, searched from several starting structures in PBEsol, relaxed in VASP, given its energies by single points in our DFT code, corrected for its size, and set against HSE06's band edges", "program": "VASP 6.6.1 for the supercells' structures, with our DFT code for their energies, our DFT code for the band edges and the permittivity, and pydefect 0.10.1 for the correction", "known_error": "Twenty donors' levels were 0.15 eV from measured ones on average, but the seven deeper than 0.1 eV were 0.4 off and the worst 1.4; formation energies were 0.5 eV off for Schottky and Frenkel pairs, nearly all in halides, and a like calculation of neutral oxygen vacancies was 0.8 eV off. All those tests but the oxygen vacancies' had VASP's energies for the supercells, and not our DFT code's. The cells weren't relaxed again in our DFT code, which would usually change the energies only slightly. A capture's relaxation and emission peak are more sensitive to that."}, "notes": ["Charges from +2 to −1 were calculated, in a supercell of 48 atoms whose images lie 9.5 Å apart. There, at one mean-value k-point, away from Γ, VASP relaxed 14 defect structures with PBEsol, and then, with r²SCAN, the best at each charge that the defect held. A relaxation stops, often at its first step in the second functional, once it is predicted to gain under 4 meV more in the first or 8 meV in the second, and that gain is counted. One that runs out of steps may have up to 50 meV left. The size correction (after Kumagai and Oba) uses a static permittivity of 28 to 120 by axis.", "Only the nearest neighbours are listed, so longer bonds may be left out. In such a compound of Ta, HSE06's gap may be too wide as well as too narrow, and the levels' depths err with it. The edges' error also passes into the formation energies of charged states, and of those with a shallow or localised carrier.", "The remaining notes are on the crystal's structure and ground state.", "In a wide-gap oxide of Ti, V, Nb, Ta, Mo or W, the gap in r²SCAN is typically 0 to 15% below the measured edge of absorption, by our tests."], "caution": "Some of these results are doubtful; see the notes after them.", "values": {"host_band_gap_eV": 5.03, "stable_charges": [2, 1, 0], "further_charges_may_be_stable": true, "transition_levels": [{"charges": "+2/+1", "above_valence_band_eV": 0.99, "below_conduction_band_eV": 4.03}, {"charges": "+1/0", "above_valence_band_eV": 4.6, "below_conduction_band_eV": 0.43}], "formation_energy_with_fermi_level_at_valence_band_top_eV": {"+2": -4.24, "+1": -3.25, "0": 1.35}, "formation_energy_with_fermi_level_in_mid_gap_eV": -0.73, "growth_for_these_energies": {"favours_the_defect": "most", "chemical_potentials_from_elements_at_0_K_eV": {"Zr": -2.44, "La": -3.55}, "in_equilibrium_with": ["elemental Ta", "solid ZrO₂ from the Materials Project", "solid LaZrTa₃O₁₁ from the Materials Project"]}, "unpaired_electrons": {"+2": 1, "+1": 0, "0": 1}, "capture_of_a_carrier": {"charge_before": 2, "captures": "electron", "zero_phonon_line_eV": 4.03, "relaxation_energy_eV": null, "mean_phonon_energy_meV": null, "huang_rhys_factor": null, "classical_barrier_to_nonradiative_capture_eV": null, "emission_peak_if_radiative_eV": null, "emission_width_at_300_K_eV": null}}, "structure": {"cell": {"a": 7.67, "b": 5.576, "c": 7.822, "beta": 101.4}, "sites": [["La", "4e", 0.1552, 0.2275, 0.4027], ["Ta", "4e", 0.3329, 0.7344, 0.197], ["O", "4e", 0.1183, 0.5171, 0.1686], ["O", "4e", 0.1649, -0.01, 0.1368], ["O", "4e", 0.332, 0.6662, 0.9479], ["O", "4e", 0.4474, 0.083, 0.7894]], "relaxed_in": "r²SCAN", "starting_structure": "a measured one from the Crystallography Open Database"}, "ground_state": {"method": "r²SCAN", "program": "our DFT code", "energy_above_hull_meV_per_atom": 0, "magnetic_order": "none"}, "notes_on_the_results": {"notes": ["Aligned by the mean electrostatic potential, HSE06's valence-band top lies 0.71 eV below r²SCAN's, and its conduction-band bottom 0.35 eV above r²SCAN's, whose gap is 3.97 eV with the supercell's settings. These values leave out spin–orbit coupling, which narrows the ground state's gap by 0.05 eV. Unless it is said below, a deep level stays put while those edges move, so its depth changes by that edge's shift.", "The formation energies and levels are from single points in our DFT code with r²SCAN, at the same k-point, on the structures that VASP relaxed: the perfect cell's and the defect's at charges of +2 and +1, and also as the trapped electron distorts it. The elements' energies are our DFT code's too, as the chemical potentials are. The structures, the spins, the orbitals that decide which states count and the relaxation that follows a capture are VASP's. So are r²SCAN's own gap and band edges above.", "At the level (+1/0) the electron is localised on a single Ta (one with 6 O neighbours), though it is at the point of spreading. Its energy is taken from the orbital that it fills, in the distorted cell with that orbital empty, since r²SCAN would spread it out, and moves with the conduction-band bottom from r²SCAN to HSE06. It isn't known whether the defect can turn negative, since no starting structure put a second electron into the first one's distortion.", "At a charge of +1, it has 6 O at 2.03 to 2.27 Å, where La had 8 O at 2.37 to 2.82 Å (of which 2 O are now 3.21 to 3.31 Å away), and lies 0.5 Å off the site. At a charge of +2, with one unpaired electron and 82% of the atoms' spin on two O, it has 8 O at 2.01 to 3.02 Å, where La had 8 O at 2.37 to 2.82 Å, and lies 0.3 Å off the site. At a charge of 0 the defect has the localised electron. 57% of its orbital is on one Ta, with 18% in all on two more Ta nearby. The first Ta's 6 bonds to O, of 1.94 to 2.07 Å, change by between −0.01 and +0.11 Å.", "At a charge of +2 the defect can capture an electron from the conduction-band bottom, which frees 4.03 eV. The energy that the atoms then give to phonons is too sensitive to the small forces that were left on the initial structure, so it isn't given, and nor is what follows from it. Any error in HSE06's gap passes into these energies. Transitions within Zr's own d or f shells weren't calculated.", "Where Zr has a partly filled d or f shell, its levels are less sure, since r²SCAN misplaces such a shell. At a charge of −1 the extra electrons spread widely from each of the search's usual starting structures that settled in PBEsol, whose conduction band lies too low. So four distorted starting structures were relaxed again at a k-point where that band lies 0.24 eV higher. None gave a settled structure with those electrons localised in the gap. A DX centre isn't ruled out.", "O₂ is taken as no richer than at 1000 K and 1 bar, and all else is at 0 K. With the Fermi level less than 3.25 eV above the valence-band top its energy is below zero, so it would form until it had pushed the Fermi level back."]}, "run_times": {"this_property": ["Our DFT code, r²SCAN single point, 5 runs: from 9 s (24 atoms, 32 k-points) to 54 s (48 atoms, 1 k-point, spin-polarised, charged cell) on 4 vCPUs, summing to 2.5 min.", "Our DFT code, HSE06 single point with band energies (24 atoms, 18 k-points, bands at 5 k-points): 2.4 min on 16 vCPUs (AMD EPYC).", "Our DFT code, r²SCAN single point with band energies, 2 runs (24 atoms, 54 k-points): 18 s (bands at 4 k-points) and 23 s (bands at 12 k-points) on 4 vCPUs (Intel Xeon).", "Our DFT code, r²SCAN DFPT Γ-point phonons, permittivity and Born charges with their ground state (24 atoms, 32 k-points, further k-points of its own for the field's response): 7.3 min on 4 vCPUs (Intel Xeon Platinum 8488C).", "Our DFT code, r²SCAN DFPT Γ-point phonons with their ground state (24 atoms, 120 k-points): 90 s on 16 vCPUs (AMD EPYC).", "pydefect, finite-size charge corrections, 28 runs: 2 to 3 s each on 4 vCPUs (AMD EPYC), summing to 63 s.", "Its runs, timed or not, include those on the perfect crystal, and any on an element, but not those behind its hull of competing phases."]}}